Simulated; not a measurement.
{"formula": "Ca4Mg3FeSi8O24", "space_group": "P1", "property": "Bader charges", "method": {"name": "r²SCAN+U (U = 2.5 eV on Fe), with Bader's analysis of the density", "program": "our DFT code", "known_error": "In our tests on over 100 crystals, our DFT code's and VASP's mean charges of an element differed by 0.01 e in the median, and by about 0.3 e at most, in perchlorates, where our DFT code's match a calculation with all the electrons."}, "notes": ["Sites are numbered by element in the order of the structure's list, and are given only where an element's atoms differ by 0.05 e or more.", "A Bader charge is not an oxidation state: in a salt it's usually smaller, and in an alloy it also counts how the atoms share the space.", "Our own script averages the atoms' charges, and gives any maximum of the density on a bond between two like atoms of a non-metal or metalloid to those atoms.", "The remaining notes are on the crystal's structure and ground state.", "In our tests on oxides, the gap in r²SCAN with a U missed measured ones by 0.5 eV on average, and was about as often too wide as too narrow.", "r²SCAN+U can choose the wrong magnetic order, or give one to a crystal that really has none."], "caution": "The crystal's structure or ground state is in some doubt; see the notes after the results.", "structure": {"cell": {"a": 5.262, "b": 6.609, "c": 13.271, "alpha": 90.67, "beta": 101.31, "gamma": 101.54}, "sites": [["Ca", "1a", 0, 0, 0], ["Ca", "1a", 0.1991, 0.3969, 0.7018], ["Ca", "1a", 0.4931, 0.9942, 0.5006], ["Ca", "1a", 0.7003, 0.3942, 0.1991], ["Mg", "1a", 0.3057, 0.6054, 0.3041], ["Mg", "1a", 0.3957, 0.7893, 0.8969], ["Mg", "1a", 0.8039, 0.6058, 0.8061], ["Fe", "1a", 0.8954, 0.7893, 0.3967], ["Si", "1a", 0.0589, 0.5053, 0.0408], ["Si", "1a", 0.1409, 0.8908, 0.6637], ["Si", "1a", 0.2375, 0.0771, 0.2523], ["Si", "1a", 0.4658, 0.3181, 0.9474], ["Si", "1a", 0.5558, 0.5023, 0.5421], ["Si", "1a", 0.6418, 0.8888, 0.1587], ["Si", "1a", 0.7332, 0.0778, 0.7551], ["Si", "1a", 0.9647, 0.3175, 0.4483], ["O", "1a", 0.0595, 0.6703, 0.9532], ["O", "1a", 0.0836, 0.585, 0.1565], ["O", "1a", 0.1179, 0.8053, 0.5492], ["O", "1a", 0.1407, 0.7263, 0.7515], ["O", "1a", 0.2405, 0.9024, 0.3348], ["O", "1a", 0.2668, 0.3268, 0.5185], ["O", "1a", 0.288, 0.3658, 0.0347], ["O", "1a", 0.3357, 0.0861, 0.9069], ["O", "1a", 0.3648, 0.3095, 0.293], ["O", "1a", 0.4153, 0.031, 0.1649], ["O", "1a", 0.4285, 0.0674, 0.6865], ["O", "1a", 0.4715, 0.4941, 0.8652], ["O", "1a", 0.5476, 0.6654, 0.4538], ["O", "1a", 0.5857, 0.5822, 0.658], ["O", "1a", 0.6164, 0.8106, 0.0429], ["O", "1a", 0.6354, 0.72, 0.2443], ["O", "1a", 0.7277, 0.9008, 0.8368], ["O", "1a", 0.7703, 0.3295, 0.0168], ["O", "1a", 0.7841, 0.3634, 0.5342], ["O", "1a", 0.8353, 0.0849, 0.4076], ["O", "1a", 0.8652, 0.3095, 0.7959], ["O", "1a", 0.9105, 0.0299, 0.6677], ["O", "1a", 0.9316, 0.0628, 0.184], ["O", "1a", 0.9707, 0.4906, 0.3643]], "relaxed_in": "r²SCAN+U (U = 2.5 eV on Fe)", "starting_structure": "a calculated one from the Materials Project"}, "values": {"mean_charges_e": {"Ca": 1.63, "Mg": 1.77, "Fe": 1.51, "Si": 3.32, "O": -1.66}, "charges_of_unlike_sites_e": {"O1": -1.67, "O2": -1.65, "O3": -1.61, "O4": -1.67, "O5": -1.63, "O6": -1.7, "O7": -1.7, "O8": -1.65, "O9": -1.65, "O10": -1.7, "O11": -1.7, "O12": -1.67, "O13": -1.63, "O14": -1.65, "O15": -1.65, "O16": -1.64, "O17": -1.67, "O18": -1.7, "O19": -1.7, "O20": -1.6, "O21": -1.65, "O22": -1.7, "O23": -1.7, "O24": -1.63}, "mean_basin_volumes_Å3": {"Ca": 11.6, "Mg": 4.6, "Fe": 9.2, "Si": 2.8, "O": 14.6}}, "ground_state": {"method": "r²SCAN+U", "program": "our DFT code", "energy_above_hull_meV_per_atom": 0, "magnetic_order": "ferromagnetic", "kind_of_order_is_decided_in_this_method": false}, "notes_on_the_results": {"notes": ["The remaining notes are on the crystal's structure and ground state.", "The magnetic order is undecided, since the lowest states are too close to rank with confidence."]}, "run_times": {"this_property": ["Our DFT code, r²SCAN+U single point with Bader charges (40 atoms, 96 k-points, spin-polarised): 3.2 min on 16 vCPUs (AMD EPYC)."]}}